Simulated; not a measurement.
{"formula": "C30H30O4", "space_group": "P-1", "property": "electric field gradients and quadrupole couplings", "method": {"name": "r²SCAN+rVV10", "program": "dft", "known_error": "In our tests on 74 crystals, 83 quadrupole couplings of various elements lay typically 10% from the measured ones, and within 25% four times in five, though small ones can be far off."}, "notes": ["The gradients are for atoms at rest. Vzz is the tensor's principal value of largest size. A coupling is the size of eQVzz/h, for the isotope's tabulated quadrupole moment Q (Stone, IAEA, INDC(NDS)-0833, 2021). A site's number counts its element's sites in the structure's order.", "Our tests had no ²H. Where water or a CH₃, NH₃ or NH₄ group turns, a measured coupling is an average, and can be far smaller."], "caution": "The crystal's structure or ground state is in some doubt; see the notes after the results.", "values": {"sites": {"C1": {"Vzz_1e21_V_per_m2": 0.63, "asymmetry": 0.38}, "C2": {"Vzz_1e21_V_per_m2": 0.8, "asymmetry": 0.23}, "C3": {"Vzz_1e21_V_per_m2": -3.52, "asymmetry": 0.09}, "C4": {"Vzz_1e21_V_per_m2": -0.46, "asymmetry": 0.78}, "C5": {"Vzz_1e21_V_per_m2": 2.41, "asymmetry": 0.25}, "C6": {"Vzz_1e21_V_per_m2": 4.6, "asymmetry": 0.33}, "C7": {"Vzz_1e21_V_per_m2": 2.78, "asymmetry": 0.1}, "C8": {"Vzz_1e21_V_per_m2": 3.46, "asymmetry": 0.41}, "C9": {"Vzz_1e21_V_per_m2": 2.77, "asymmetry": 0.35}, "C10": {"Vzz_1e21_V_per_m2": 2.13, "asymmetry": 0.34}, "C11": {"Vzz_1e21_V_per_m2": 2.58, "asymmetry": 0.33}, "C12": {"Vzz_1e21_V_per_m2": 2.77, "asymmetry": 0.15}, "C13": {"Vzz_1e21_V_per_m2": 2.7, "asymmetry": 0.21}, "C14": {"Vzz_1e21_V_per_m2": 2.72, "asymmetry": 0.09}, "C15": {"Vzz_1e21_V_per_m2": 2.9, "asymmetry": 0.5}, "H1": {"Vzz_1e21_V_per_m2": 2.76, "asymmetry": 0.02, "isotope": "2H", "quadrupole_coupling_size_MHz": 0.191, "highest_NQR_line_MHz": 0.144}, "H2": {"Vzz_1e21_V_per_m2": 2.79, "asymmetry": 0.03, "isotope": "2H", "quadrupole_coupling_size_MHz": 0.193, "highest_NQR_line_MHz": 0.146}, "H3": {"Vzz_1e21_V_per_m2": 2.57, "asymmetry": 0.19, "isotope": "2H", "quadrupole_coupling_size_MHz": 0.177, "highest_NQR_line_MHz": 0.141}, "H4": {"Vzz_1e21_V_per_m2": 2.85, "asymmetry": 0.03, "isotope": "2H", "quadrupole_coupling_size_MHz": 0.197, "highest_NQR_line_MHz": 0.149}, "H5": {"Vzz_1e21_V_per_m2": 2.79, "asymmetry": 0.02, "isotope": "2H", "quadrupole_coupling_size_MHz": 0.193, "highest_NQR_line_MHz": 0.146}, "H6": {"Vzz_1e21_V_per_m2": 2.8, "asymmetry": 0.02, "isotope": "2H", "quadrupole_coupling_size_MHz": 0.194, "highest_NQR_line_MHz": 0.146}, "H7": {"Vzz_1e21_V_per_m2": 2.79, "asymmetry": 0.07, "isotope": "2H", "quadrupole_coupling_size_MHz": 0.193, "highest_NQR_line_MHz": 0.148}, "H8": {"Vzz_1e21_V_per_m2": 2.89, "asymmetry": 0.07, "isotope": "2H", "quadrupole_coupling_size_MHz": 0.2, "highest_NQR_line_MHz": 0.153}, "H9": {"Vzz_1e21_V_per_m2": 2.82, "asymmetry": 0.03, "isotope": "2H", "quadrupole_coupling_size_MHz": 0.195, "highest_NQR_line_MHz": 0.148}, "H10": {"Vzz_1e21_V_per_m2": 2.74, "asymmetry": 0.05, "isotope": "2H", "quadrupole_coupling_size_MHz": 0.189, "highest_NQR_line_MHz": 0.144}, "H11": {"Vzz_1e21_V_per_m2": 2.9, "asymmetry": 0.07, "isotope": "2H", "quadrupole_coupling_size_MHz": 0.201, "highest_NQR_line_MHz": 0.154}, "H12": {"Vzz_1e21_V_per_m2": 2.88, "asymmetry": 0.07, "isotope": "2H", "quadrupole_coupling_size_MHz": 0.199, "highest_NQR_line_MHz": 0.153}, "H13": {"Vzz_1e21_V_per_m2": 2.88, "asymmetry": 0.07, "isotope": "2H", "quadrupole_coupling_size_MHz": 0.199, "highest_NQR_line_MHz": 0.153}, "H14": {"Vzz_1e21_V_per_m2": 2.84, "asymmetry": 0.06, "isotope": "2H", "quadrupole_coupling_size_MHz": 0.197, "highest_NQR_line_MHz": 0.15}, "H15": {"Vzz_1e21_V_per_m2": 2.85, "asymmetry": 0.07, "isotope": "2H", "quadrupole_coupling_size_MHz": 0.197, "highest_NQR_line_MHz": 0.151}, "O1": {"Vzz_1e21_V_per_m2": 13.8, "asymmetry": 0.57, "Vzz_axis": "at 48° to the line to its nearest atom, an H", "isotope": "17O", "quadrupole_coupling_size_MHz": 8.55, "highest_NQR_line_MHz": 2.43}, "O2": {"Vzz_1e21_V_per_m2": -16.2, "asymmetry": 0.02, "Vzz_axis": "at 87° to its shortest bond (to C)", "isotope": "17O", "quadrupole_coupling_size_MHz": 10.0, "highest_NQR_line_MHz": 3.0}}}, "structure": {"cell": {"a": 5.941, "b": 6.507, "c": 16.714, "alpha": 81.14, "beta": 86.37, "gamma": 60.05}, "sites": [["C", "2i", -0.0043, 0.2483, 0.3289], ["C", "2i", 0.1101, 0.8371, 0.3902], ["C", "2i", 0.2401, 0.2489, 0.8376], ["C", "2i", 0.2231, 0.0005, 0.3595], ["C", "2i", 0.273, 0.0544, 0.802], ["C", "2i", 0.2801, 0.1192, 0.0495], ["C", "2i", 0.3024, 0.214, 0.4623], ["C", "2i", 0.3406, 0.8949, 0.0217], ["C", "2i", 0.369, 0.0047, 0.4309], ["C", "2i", 0.3965, 0.351, 0.8134], ["C", "2i", 0.4066, 0.9125, 0.2889], ["C", "2i", 0.4468, 0.9775, 0.7395], ["C", "2i", 0.4304, 0.2092, 0.53], ["C", "2i", 0.4313, 0.7283, 0.2496], ["C", "2i", 0.4557, 0.2141, 0.0265], ["H", "2i", -0.009, 0.8338, 0.3438], ["H", "2i", 0.0141, 0.0957, 0.5584], ["H", "2i", 0.0125, 0.4981, 0.9009], ["H", "2i", 0.095, 0.7661, 0.723], ["H", "2i", 0.1513, 0.6852, 0.6246], ["H", "2i", 0.0562, 0.3811, 0.3088], ["H", "2i", 0.1536, 0.974, 0.8227], ["H", "2i", 0.1446, 0.3839, 0.4351], ["H", "2i", 0.2629, 0.6541, 0.41], ["H", "2i", 0.2084, 0.8273, 0.04], ["H", "2i", 0.3171, 0.6419, 0.2684], ["H", "2i", 0.3744, 0.4986, 0.8421], ["H", "2i", 0.3705, 0.3761, 0.5529], ["H", "2i", 0.412, 0.3776, 0.0492], ["H", "2i", 0.4644, 0.8325, 0.7101], ["O", "2i", 0.0577, 0.3312, 0.8944], ["O", "2i", 0.0831, 0.2253, 0.0905]], "relaxed_in": "r²SCAN+rVV10", "starting_structure": "a measured one from the Crystallography Open Database"}, "ground_state": {"method": "r²SCAN+rVV10", "program": "dft", "energy_above_hull_meV_per_atom": 169, "magnetic_order": "none"}, "notes_on_the_results": {"notes": ["By Löwdin's projections, O1's p orbital along the axis of Vzz holds 1.35 electrons, and the two across it 1.75 each on average; O2's p orbital along the axis of Vzz holds 1.83 electrons, and the two across it 1.45 each on average. These counts move charge from anions to cations, so they compare only between sites with like neighbours, and to about 0.03 electron. In our tests such counts followed large changes of a gradient, but not always those of about 10%.", "The remaining notes are on the crystal's structure and ground state.", "Its volume ends 6% smaller than in the measured structure from which it began. The calculation leaves out thermal and zero-point expansion.", "In our tests on crystals of molecules, so narrow a gap in r²SCAN+rVV10 was typically 25 to 40% narrower than HSE06's, which may itself be too narrow."]}, "run_times": {"this_property": ["r²SCAN+rVV10 single point with electric field gradients (64 atoms, 84 k-points): 16 s on 16 vCPUs (AMD EPYC).", "r²SCAN+rVV10 single point (64 atoms, 84 k-points): 39 s on 16 vCPUs (AMD EPYC).", "Together these used 15 vCPU-minutes."]}}